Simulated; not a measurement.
{"film": "amorphous ZrO₂", "guest": "Ir", "method": "Plane-wave PAW DFT in our DFT code, at Γ, in fixed periodic cells with one added atom of the guest. Many starts were proposed by a learned potential, and r²SCAN found every structure here, with a cutoff of 330 eV, coarse grids and a held total spin. Energies are single points at those structures, with a free spin and the program's search for lower electronic states, in r²SCAN, r²SCAN+rVV10 and PBEsol at 570 eV, and in HSE06 and DD-PBE0 at 510 eV. (The cutoffs are smooth, and the program's warnings quote their upper ends, 10% higher.) Another method may prefer another site, spin or path than r²SCAN's. DD-PBE0 is PBE0 with 1/ε∞ of exact exchange, here 0.22. A full shell with a wide gap was tested for a magnetic state only in r²SCAN. There is no spin–orbit coupling, and no thermal or zero-point term. A cell's highest filled and lowest empty Kohn–Sham levels are given where they lie at the guest, shifted for its images, which can put them outside the gap.", "cells": "The film is modelled by 6 periodic cells, with no surface, which were chosen from 12 for a low energy and a wide gap. First the learned potential PET-MAD-S 1.6 quenched them from the melt at a median rate of about 70 K/ps, with springs to keep hot anions from pairing. r²SCAN, in an earlier build of our DFT code, then aged each by keeping whichever of over 100 local disturbances lowered it, and r²SCAN+rVV10 relaxed it to zero stress. This record uses 3 of them.", "check_against_measurements": "We found no measured energy of solution or charge level to check these against. Ten ions' bonds in silica, two silicate glasses and As₂Se₃ were a mean of 3.7% from those in X-ray absorption, and mostly too long, which missed our mark of 3%. The measured ions have compensating charges nearby, which these lack, and six are in a glass of another composition.", "known_errors": "Cells scatter by a median 0.14 eV, and in 10 trials another seed's first search moved the stablest energy by a mean of 0.15 eV (each about 6% of a typical one), and at worst by 0.65 eV. In cells four times as large, 9 energies at charge +1 moved by a mean of 0.02 eV (about 1%), 16 at +2 by 0.10 eV (2%), and 10 at higher charges by 0.25 eV (5%), and at worst by 0.53 eV. About a tenth of charged sites have a potential that is centred away from the guest, and can be further off. VASP's r²SCAN, at the same structures, differed from 21 energies of solution by a mean of 0.04 eV (1.5%). A search twice as hard found a site over 0.1 eV lower for 16 of 81 charges, and ended that much higher for 3. Real films have rarer and deeper sites, and other defects, than a few small cells do, and their density may differ.", "film_alone": {"atoms_in_a_cell": {"O": 72, "Zr": 36}, "density_g_per_cm3": 5.51, "r²SCAN_permittivity_at_Γ_as_a_median_of_three_cells": {"static": 21.48, "optical": 4.61}, "gap_at_Γ_eV": {"r²SCAN": 4.1, "r²SCAN+rVV10": 4.09, "PBEsol": 3.59, "HSE06": 5.17, "DD-PBE0": 5.66}}, "definitions": "An energy of solution is that of moving one atom from its own crystal (fcc Ir, relaxed in each semilocal method on a dense mesh), or from the vacuum, to the lowest site found in a cell. Any electrons go to or from the middle of that method's gap. A real contact sets another Fermi level, and each eV higher adds the charge × 1 eV, so a negative energy needn't mean that the metal dissolves. A charge is the whole cell's, and needn't be the guest's oxidation state. Its images are corrected by Kumagai and Oba's scheme. Charges from −1 to +3 were tried. A learned potential relaxed over 100 starts in a cell, in its voids and its bonds, and at each charge r²SCAN relaxed the lowest few and some others. In cell 1 r²SCAN also started from low sites found there for Ru, Au and Li. In cell 2 r²SCAN also started from low sites found there for Mo, Sn and Au. In cell 3 r²SCAN also started from low sites found there for Sn, Ru and Ni. The guest replaces no atom, so a slow reaction with the film could end lower. A charge has values only if r²SCAN leaves no loose electron, hole or spin in the film in at least half of the cells, though the film's own bonds may take up or give a pair of electrons. A level under 0 or over the gap lies in a band. Two of the film's atoms count as bonded up to 0.33 Å over their covalent radii's sum, unless both are Si, Ge, B or P and they share two or more N, O or C neighbours. A bond is listed as broken or made only if their distance also changes by over 0.5 Å, and a metal's contacts with metals, Si or Ge aren't listed.", "stablest_charge_at_mid-gap": {"r²SCAN": "+3", "r²SCAN+rVV10": "+3", "PBEsol": "+3", "HSE06": "+3", "DD-PBE0": "+3"}, "its_mean_energy_of_solution_eV": {"from_its_crystal": {"r²SCAN": 2.09, "r²SCAN+rVV10": 1.97, "PBEsol": 2.23}, "from_the_free_atom": {"r²SCAN": -5.02, "r²SCAN+rVV10": -5.6, "PBEsol": -6.14, "HSE06": -5.11, "DD-PBE0": -5.08}}, "references'_moments_μB": {"the_free_atom": 3.0}, "mean_charge_levels_over_the_valence_edge_eV": {"r²SCAN": {"+3/+1": 2.23, "+1/−1": 2.71}, "r²SCAN+rVV10": {"+3/+1": 2.22, "+1/−1": 2.71}, "PBEsol": {"+3/+1": 1.91, "+1/−1": 2.43}, "HSE06": {"+3/+1": 2.99, "+1/−1": 3.54}, "DD-PBE0": {"+3/+1": 3.2, "+1/−1": 3.75}}, "methods_agree_on": {"the_stablest_charge": true, "the_sign_from_its_crystal": true, "the_sign_from_the_free_atom": true}, "by_charge": {"−1": {"mean_from_its_crystal_eV": {"r²SCAN": 3.76, "r²SCAN+rVV10": 3.66, "PBEsol": 3.72}, "mean_from_the_free_atom_eV": {"r²SCAN": -3.34, "r²SCAN+rVV10": -3.92, "PBEsol": -4.66, "HSE06": -2.39, "DD-PBE0": -2.49}, "r²SCAN_lowest_sites": {"cell 1": {"from_its_crystal_eV": 3.94, "charge_correction_in_that_eV": 0.09, "film's_bonds_changed": {"broken": {"Zr–O": 5}, "made": {"Zr–O": 5}}, "neighbours_Å": "O 2.00, O 2.03, Zr 2.70, Zr 2.71, Zr 2.89", "guest's_Bader_charge_e": -0.38, "cell's_moment_μB": 0, "highest_filled_level": {"over_the_film's_valence_edge_eV": 1.94, "share_on_the_guest": 0.59}, "atoms_within_3.6_Å_of_the_guest_xyz": "O 0.47 -1.35 -1.39; O 0.12 1.35 1.51; Zr -2.30 1.05 -0.93; Zr 1.21 -0.40 2.39; O -1.11 0.25 -2.54; O 0.61 -2.23 1.58; Zr 2.16 1.89 -0.25; Zr -1.97 0.85 2.11; O 2.68 0.62 1.28; Zr 1.05 0.37 -2.92; O -3.13 -0.08 0.50; O 2.72 0.03 -1.73; O -2.11 2.38 0.63; Zr 0.76 -3.21 -0.37; O 1.24 2.31 -2.14; Zr -1.11 -1.95 -2.73"}, "cell 2": {"from_its_crystal_eV": 3.87, "charge_correction_in_that_eV": 0.09, "film's_bonds_changed": "none", "neighbours_Å": "O 2.04, O 2.06, Zr 2.54, Zr 2.96", "guest's_Bader_charge_e": -0.31, "cell's_moment_μB": 0, "highest_filled_level": {"over_the_film's_valence_edge_eV": 2.47, "share_on_the_guest": 0.65}}, "cell 3": {"charge_correction_in_that_eV": 0.07, "film's_bonds_changed": {"broken": {"Zr–O": 2}, "made": {"Zr–O": 2}}, "neighbours_Å": "O 2.03, O 2.06, Zr 2.60, O 2.66", "guest's_Bader_charge_e": -0.34, "cell's_moment_μB": 0, "highest_filled_level": {"over_the_film's_valence_edge_eV": 1.72, "share_on_the_guest": 0.73}, "atoms_within_3.6_Å_of_the_guest_xyz": "O -1.38 -1.47 -0.21; O 1.50 1.36 0.39; Zr 2.39 -0.63 0.84; O -1.78 1.35 1.44; Zr 0.20 -2.62 -0.99; Zr -0.13 2.55 1.43; Zr 1.47 2.06 -1.61; O 1.87 -2.65 0.34; O -1.84 -0.02 -2.70; O -0.15 3.23 -0.77; O 1.04 -1.70 -2.69; O -0.04 1.44 3.24"}}}, "0": {"mean_from_its_crystal_eV": {"r²SCAN": 3.33, "r²SCAN+rVV10": 3.23, "PBEsol": 3.44}, "mean_from_the_free_atom_eV": {"r²SCAN": -3.77, "r²SCAN+rVV10": -4.35, "PBEsol": -4.93, "HSE06": -3.11, "DD-PBE0": -3.16}, "r²SCAN_lowest_sites": {"cell 1": {"from_its_crystal_eV": 3.52, "film's_bonds_changed": {"broken": {"Zr–O": 6}, "made": {"Zr–O": 4}}, "neighbours_Å": "O 1.95, O 2.06, O 2.23, Zr 2.73, Zr 2.90", "guest's_Bader_charge_e": 0.03, "cell's_moment_μB": 1.0, "guest's_Hirshfeld_moment_μB": 0.64, "highest_filled_level": {"over_the_film's_valence_edge_eV": 2.16, "share_on_the_guest": 0.5}, "lowest_empty_level": {"over_the_film's_valence_edge_eV": 3.4, "share_on_the_guest": 0.45}}, "cell 2": {"from_its_crystal_eV": 3.14, "film's_bonds_changed": "none", "neighbours_Å": "O 1.98, O 2.03, O 2.65", "guest's_Bader_charge_e": 0.1, "cell's_moment_μB": 1.0, "guest's_Hirshfeld_moment_μB": 0.81, "highest_filled_level": {"over_the_film's_valence_edge_eV": 2.08, "share_on_the_guest": 0.7}, "lowest_empty_level": {"over_the_film's_valence_edge_eV": 3.2, "share_on_the_guest": 0.65}}, "cell 3": {"film's_bonds_changed": {"broken": {"Zr–O": 1}, "made": {"Zr–O": 1}}, "neighbours_Å": "O 2.00, O 2.06, O 2.44, Zr 2.47", "guest's_Bader_charge_e": 0.15, "cell's_moment_μB": 1.0, "guest's_Hirshfeld_moment_μB": 0.8, "highest_filled_level": {"over_the_film's_valence_edge_eV": 1.54, "share_on_the_guest": 0.65}, "lowest_empty_level": {"over_the_film's_valence_edge_eV": 3.26, "share_on_the_guest": 0.65}}}}, "+1": {"mean_from_its_crystal_eV": {"r²SCAN": 2.44, "r²SCAN+rVV10": 2.33, "PBEsol": 2.45}, "mean_from_the_free_atom_eV": {"r²SCAN": -4.66, "r²SCAN+rVV10": -5.24, "PBEsol": -5.92, "HSE06": -4.31, "DD-PBE0": -4.33}, "r²SCAN_lowest_sites": {"cell 1": {"from_its_crystal_eV": 2.68, "charge_correction_in_that_eV": 0.05, "film's_bonds_changed": {"broken": {"Zr–O": 5}, "made": {"Zr–O": 5}}, "neighbours_Å": "O 1.94, O 2.00, O 2.07, O 2.22, Zr 2.59, Zr 3.07", "guest's_Bader_charge_e": 0.51, "cell's_moment_μB": 0, "highest_filled_level": {"over_the_film's_valence_edge_eV": 1.55, "share_on_the_guest": 0.64}}, "cell 2": {"from_its_crystal_eV": 2.4, "charge_correction_in_that_eV": 0.03, "film's_bonds_changed": {"broken": {"Zr–O": 8}, "made": {"Zr–O": 9}}, "neighbours_Å": "O 1.98, O 2.02, O 2.03, O 2.04", "guest's_Bader_charge_e": 0.58, "cell's_moment_μB": 0, "highest_filled_level": {"over_the_film's_valence_edge_eV": 1.53, "share_on_the_guest": 0.58}, "atoms_within_3.6_Å_of_the_guest_xyz": "O -1.07 1.28 1.07; O 1.57 1.17 -0.49; O 1.02 -1.60 -0.71; O -1.55 -1.23 0.52; Zr 0.63 1.26 -2.32; Zr -2.22 -0.81 -1.58; O 1.11 -2.31 1.66; Zr -0.53 -3.03 0.35; Zr -1.90 2.49 -0.33; O -1.01 0.22 -3.07; O -1.11 -2.51 -1.89; O 0.91 1.04 3.05; Zr -3.01 -0.22 1.60; O -0.54 2.84 -1.99"}, "cell 3": {"charge_correction_in_that_eV": 0.05, "film's_bonds_changed": {"broken": {"Zr–O": 1}, "made": {"Zr–O": 1}}, "neighbours_Å": "O 2.06, O 2.07, O 2.11, O 2.17", "guest's_Bader_charge_e": 0.52, "cell's_moment_μB": 0, "highest_filled_level": {"over_the_film's_valence_edge_eV": 1.24, "share_on_the_guest": 0.7}, "atoms_within_3.6_Å_of_the_guest_xyz": "O 1.61 1.24 0.30; O -1.33 -1.55 -0.27; O 1.36 -1.07 -1.20; O -1.43 1.10 1.20; Zr 2.59 -0.71 0.84; Zr 0.10 2.51 1.38; Zr 0.29 -2.89 -0.61; Zr 1.66 2.10 -1.65; O -1.58 -0.12 -2.72; O 0.04 3.23 -0.83; O -1.55 -1.38 2.82; O 0.08 1.45 3.20; O 2.10 -2.78 0.53; O -0.22 -3.21 1.55"}}}, "+2": {"mean_from_its_crystal_eV": {"r²SCAN": 2.44, "r²SCAN+rVV10": 2.32, "PBEsol": 2.68}, "mean_from_the_free_atom_eV": {"r²SCAN": -4.67, "r²SCAN+rVV10": -5.26, "PBEsol": -5.69, "HSE06": -4.51, "DD-PBE0": -4.5}, "r²SCAN_lowest_sites": {"cell 1": {"from_its_crystal_eV": 2.61, "charge_correction_in_that_eV": 0.17, "film's_bonds_changed": {"broken": {"Zr–O": 6}, "made": {"Zr–O": 5}}, "neighbours_Å": "O 2.02, O 2.06, O 2.06, O 2.06, O 2.64, Zr 2.72", "guest's_Bader_charge_e": 0.9, "cell's_moment_μB": 1.0, "guest's_Hirshfeld_moment_μB": 0.75, "highest_filled_level": {"over_the_film's_valence_edge_eV": 0.99, "share_on_the_guest": 0.59}, "lowest_empty_level": {"over_the_film's_valence_edge_eV": 2.37, "share_on_the_guest": 0.67}}, "cell 2": {"from_its_crystal_eV": 2.57, "charge_correction_in_that_eV": 0.25, "film's_bonds_changed": "none", "guest's_Bader_charge_e": 0.96, "cell's_moment_μB": 1.0, "guest's_Hirshfeld_moment_μB": 0.75, "highest_filled_level": {"over_the_film's_valence_edge_eV": 1.18, "share_on_the_guest": 0.62}, "lowest_empty_level": {"over_the_film's_valence_edge_eV": 2.56, "share_on_the_guest": 0.63}}, "cell 3": {"charge_correction_in_that_eV": 0.02, "film's_bonds_changed": {"broken": {"Zr–O": 11}, "made": {"Zr–O": 10}}, "neighbours_Å": "O 2.00, O 2.00, O 2.14, O 2.23, O 2.58, O 2.60", "guest's_Bader_charge_e": 1.0, "cell's_moment_μB": 1.0, "guest's_Hirshfeld_moment_μB": 0.78, "highest_filled_level": {"over_the_film's_valence_edge_eV": 1.24, "share_on_the_guest": 0.68}, "lowest_empty_level": {"over_the_film's_valence_edge_eV": 3.02, "share_on_the_guest": 0.66}, "atoms_within_3.6_Å_of_the_guest_xyz": "O 0.88 -0.04 1.79; O 1.58 -0.98 -0.75; O -0.36 0.05 -2.11; O -1.58 0.87 1.32; O -1.03 -1.99 1.27; O 0.36 2.49 -0.65; Zr -1.44 1.84 -1.65; Zr 0.47 -1.95 -2.23; Zr -0.23 1.31 3.08; Zr 0.57 -1.98 2.69; Zr -2.63 -0.76 2.11; O -3.18 0.65 -1.25"}}}, "+3": {"mean_from_its_crystal_eV": {"r²SCAN": 2.09, "r²SCAN+rVV10": 1.97, "PBEsol": 2.23}, "mean_from_the_free_atom_eV": {"r²SCAN": -5.02, "r²SCAN+rVV10": -5.6, "PBEsol": -6.14, "HSE06": -5.11, "DD-PBE0": -5.08}, "r²SCAN_lowest_sites": {"cell 1": {"from_its_crystal_eV": 2.5, "charge_correction_in_that_eV": 0.41, "film's_bonds_changed": {"broken": {"Zr–O": 7}, "made": {"Zr–O": 6}}, "neighbours_Å": "O 2.02, O 2.02, O 2.04, O 2.07, O 2.08, O 2.18, Zr 2.67", "guest's_Bader_charge_e": 1.36, "cell's_moment_μB": 0, "highest_filled_level": {"over_the_film's_valence_edge_eV": 0.59, "share_on_the_guest": 0.51}, "lowest_empty_level": {"over_the_film's_valence_edge_eV": 3.44, "share_on_the_guest": 0.39}, "atoms_within_3.6_Å_of_the_guest_xyz": "O 0.96 -0.35 -1.74; O -1.41 -1.45 -0.02; O -1.57 1.08 -0.71; O 1.73 -0.99 0.57; O 1.20 1.70 0.06; O -1.28 0.38 1.73; Zr -0.58 2.35 1.12; Zr 2.48 0.81 1.46; O 0.68 1.63 2.66; Zr -2.82 -0.67 -1.48; O 0.66 -3.20 -0.14; Zr 1.90 -2.18 -1.54; O -0.65 -2.00 2.54; Zr 1.15 -2.62 1.81; Zr -2.64 -1.37 1.86; Zr -1.30 2.54 -2.09; Zr -0.30 -0.15 3.55"}, "cell 2": {"from_its_crystal_eV": 2.07, "charge_correction_in_that_eV": 0.45, "film's_bonds_changed": {"broken": {"Zr–O": 5}, "made": {"Zr–O": 6}}, "neighbours_Å": "O 1.96, O 2.04, O 2.09, O 2.11, O 2.15, O 2.23", "guest's_Bader_charge_e": 1.45, "cell's_moment_μB": 0, "highest_filled_level": {"over_the_film's_valence_edge_eV": 1.21, "share_on_the_guest": 0.59}, "atoms_within_3.6_Å_of_the_guest_xyz": "O -1.31 -0.29 -1.43; O -1.48 1.24 0.66; O 0.40 1.74 -1.08; O -0.59 -1.77 0.97; O 1.09 0.96 1.58; O 1.40 -1.57 -0.75; Zr -2.07 1.81 -1.41; Zr 1.35 2.78 0.39; Zr -0.77 1.42 2.68; Zr 0.53 -3.31 0.21"}}}}, "run_times": ["the guest's starting places, by geometry alone, 3 runs: 7 s each on 4 vCPUs (Intel Xeon).", "relaxations with a learned potential, and not DFT, 30 runs (109 atoms): 6 to 19 s each on one shared H100.", "relaxations at each charge, in r²SCAN at the searches' cutoff, in our DFT code, 3 runs (109 atoms): 211 to 220 s each on one H100.", "relaxations at each charge, in r²SCAN at the searches' cutoff, in our DFT code, 17 runs (109 atoms): 536 to 2,185 s each on 4 vCPUs (AMD EPYC 9755).", "relaxations of the film with the guest taken out, in r²SCAN at the searches' cutoff, in our DFT code, 8 runs (108 atoms): 148 to 699 s each on 4 vCPUs (AMD EPYC 9755).", "single points in r²SCAN, with the search for lower states, in our DFT code, 8 runs (108 atoms): 79 to 453 s each on 8 vCPUs (AMD EPYC 9755).", "single points in r²SCAN, then r²SCAN+rVV10, then PBEsol, with the search for lower states, in our DFT code, 18 runs (108 to 109 atoms): 92 to 538 s each on 8 vCPUs (AMD EPYC, AMD EPYC 9755).", "single points in HSE06, then DD-PBE0, with the search for lower states, in our DFT code, 3 runs (108 atoms): 14 to 18 s each on one H200.", "single points in HSE06, then DD-PBE0, with the search for lower states, in our DFT code, 15 runs (109 atoms): 25 to 44 s each on one H100.", "the free atom in r²SCAN, in our DFT code (1 atoms): 272 s on 8 vCPUs (AMD EPYC).", "the free atom in r²SCAN+rVV10, in our DFT code (1 atoms): 353 s on 8 vCPUs (AMD EPYC).", "the free atom in PBEsol, in our DFT code (1 atoms): 389 s on 8 vCPUs (AMD EPYC).", "the free atom in HSE06, in our DFT code (1 atoms): 138 s on 8 vCPUs (AMD EPYC).", "the free atom in DD-PBE0, in our DFT code (1 atoms): 141 s on 8 vCPUs (Intel Xeon).", "the guest's own crystal, relaxed in r²SCAN, in our DFT code (1 atoms): 13 s on 8 vCPUs (AMD EPYC).", "the guest's own crystal, relaxed in r²SCAN+rVV10, in our DFT code (1 atoms): 15 s on 8 vCPUs (AMD EPYC).", "the guest's own crystal, relaxed in PBEsol, in our DFT code (1 atoms): 10 s on 8 vCPUs (AMD EPYC)."]}